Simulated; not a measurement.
{"formula": "NbPd2Ge3", "space_group": "Pmc2_1", "property": "plasma frequency and Fermi velocity", "method": {"name": "r²SCAN", "program": "The DFT code and BoltzTraP2 26.3.1", "known_error": "In our tests on 28 metals, its plasma frequencies missed the measured ones by 13% in the median and were mostly too high, most of all in the magnets Fe and FeSn, at 1.7 and 2.6 times the measured."}, "notes": ["BoltzTraP2 interpolated the bands from 189 irreducible k-points. The sums over the Fermi surface are at 300 K, without spin–orbit coupling. The plasma frequency is Drude's, unscreened. All electrons are taken to have one mean free path λ, which isn't calculated. Correlations that make electrons heavier are left out."], "structure": {"cell": {"a": 3.64, "b": 9.511, "c": 5.687}, "sites": [["Nb", "2a", 0, 0.1059, 0], ["Pd", "2a", 0, 0.2145, 0.4967], ["Pd", "2b", 0.5, 0.4619, 0.5154], ["Ge", "2a", 0, 0.3828, 0.8346], ["Ge", "2b", 0.5, 0.062, 0.677], ["Ge", "2b", 0.5, 0.2815, 0.1945]], "relaxed_in": "r²SCAN", "starting_structure": "a calculated one from the Alexandria database"}, "values": {"plasma_frequency_eV": 3.59, "rms_fermi_velocity_1e5_m_per_s": 4.73, "resistivity_times_mean_free_path_1e-16_ohm_m2": 18.8, "lowest_plasma_frequency_eV": 2.29, "highest_plasma_frequency_eV": 4.7, "resistivity_times_mean_free_path_along_best_axis_1e-16_ohm_m2": 11.1, "resistivity_times_mean_free_path_along_worst_axis_1e-16_ohm_m2": 43.8}, "ground_state": {"method": "r²SCAN", "program": "dft", "energy_above_hull_meV_per_atom": 26, "magnetic_order": "none"}, "notes_on_the_results": {"notes": ["The plasma frequency is 4.70 eV along a, 3.36 along c and 2.29 along b, with a root mean square of 3.59. On their own k-mesh, these sums have 0.36 states per eV and atom at the Fermi level.", "The resistivity times λ is 11.1 × 10⁻¹⁶ Ω m² along a, 21.4 along c and 43.8 along b, with a harmonic mean of 18.8."]}, "run_times": {"this_property": ["r²SCAN single point with band energies, 3 runs (12 atoms, 210 k-points): from 10 s (bands at 80 k-points) to 20 s (bands at 320 k-points) on 16 vCPUs (AMD EPYC), summing to 42 s.", "BoltzTraP2, band interpolation and Boltzmann transport, 2 runs (12 atoms, 6 bands): 4 s (80 irreducible k-points) and 4 s (189 irreducible k-points) on 4 vCPUs (AMD EPYC).", "Together these used 12 vCPU-minutes."]}}